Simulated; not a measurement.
{"formula": "Pd4PtAg", "space_group": "Fddd", "property": "magnetic ground state among collinear orders", "method": {"name": "r²SCAN", "program": "dft", "known_error": "On metals with no moment on V to Ni or in an f shell in our tests, it told rightly whether a magnet has a net moment or is an antiferromagnet in 4 of 7, gave moments to 7 of 18 that have no magnetic order, and made weak magnets' moments several times too large. Its competing phases and elements may have used any of our builds. Put on one zero, their energies agreed within 0.13 meV per atom in nine of ten, but about one magnetic run in fifty ended in another state."}, "notes": ["The moments are spins alone, and a site's is that within a sphere whose radius is about 0.4 of its atom's shortest bond.", "A label such as Pd1 counts that element's sites, in the structure's order.", "The values with spin–orbit coupling rest on a further run, with no atom moved and the spins started along c. All the others leave it out.", "The magnetic orders were compared without spin–orbit coupling, which is strong on Pt, and can change which is lowest."], "caution": "Some of these results are doubtful; see the notes after them.", "structure": {"origin_choice": 2, "cell": {"a": 5.61, "b": 7.85, "c": 16.711}, "sites": [["Pd", "16g", 0.125, 0.125, 0.2892], ["Pd", "16g", 0.125, 0.125, 0.4559], ["Pt", "8a", 0.125, 0.125, 0.125], ["Ag", "8b", 0.125, 0.125, 0.625]], "relaxed_in": "r²SCAN", "starting_structure": "a calculated one from the Alexandria database"}, "values": {"magnetic_order": "ferromagnetic", "kind_of_order_is_decided_in_this_method": true, "net_moment_μB_per_formula_unit": 1.54, "magnetisation_T": 0.19, "site_moments_μB": {"Pd1": 0.3, "Pd2": 0.29, "Pt": 0.41}, "spin_polarisation_at_fermi_level_percent": -52, "with_spin_orbit": {"sizes_of_spin_moments_μB": {"Pd": 0.22, "Pt": 0.3}, "net_spin_moment_μB_per_formula_unit": 1.14}, "without_it_on_the_same_k_points": {"sizes_of_spin_moments_μB": {"Pd": 0.31, "Pt": 0.43}, "net_spin_moment_μB_per_formula_unit": 1.61}, "list_of_orders": [{"order": "parallel spins", "energy_meV_per_magnetic_atom": 0}, {"order": "no moments", "energy_meV_per_magnetic_atom": 7.2}]}, "ground_state": {"method": "r²SCAN", "program": "dft", "energy_above_hull_meV_per_atom": 20}, "notes_on_the_results": {"notes": ["By their coarse meshes of k-points, the list's energies can be several meV off.", "The polarisation is averaged over about 0.1 eV, and is negative since it favours the minority spin.", "DFT often gives a metal weak moments that the real one lacks, so this one's may not be real.", "This is the lowest state found from 18 collinear starts. The list's distances and energies, per Pd or Pt atom, are from rougher runs with fewer k-points, on the structure relaxed from parallel spins. With the two compared states relaxed and with the full k-points, the best other state lies 6.5 meV per Pd or Pt atom higher.", "Spin–orbit coupling takes the ground state's density of states at the Fermi level from 0.98 to 1.21 per eV per atom. So large a change may come from a sharp peak, and is then unreliable."]}}